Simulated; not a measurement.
{"formula": "CeBi3S6", "space_group": "P2_1/m", "property": "relaxed structure and formation energy", "method": {"name": "r²SCAN+rVV10", "program": "dft", "known_error": "On compounds with a large volume per atom in our tests, it missed measured formation enthalpies by 0.06 eV per atom and volumes by 1.7% on average. Its competing phases and elements may have used any of our builds. Put on one zero, their energies agreed within 0.13 meV per atom in nine of ten, but about one magnetic run in fifty ended in another state."}, "notes": ["A learned potential took the relaxation's first steps, and DFT finished it. No distortion of lower symmetry was looked for, except any that an order of spins or orbitals brings, so the crystal may be unstable against one.", "The values with spin–orbit coupling rest on a further run, with no atom moved and the spins started along c. All the others leave it out. In our tests on four compounds of Pb, formation energies lay 0.12 eV per atom below measured enthalpies on average without the coupling, and 0.03 below with it.", "The hull is built from a list of measured and predicted phases of these elements, in the same method. Most of those were relaxed by a learned potential and then loosely by DFT, which in a few left the potential's cell as it was.", "Without spin–orbit coupling, which lowers free atoms of Tl, Pb, Bi and Po, the cohesive energy is too high.", "A label such as Bi1 counts that element's sites, in the structure's order.", "The formation energy is relative to fcc Ce, rhombohedral Bi and orthorhombic S₈.", "Our list of phases has no other structure of this formula, so none was compared.", "r²SCAN leaves the 4f electron of trivalent Ce at the Fermi level, which can make an insulator a metal. A partly filled 4f shell has several states in r²SCAN, and a calculation can end in one that is up to 0.1 eV per atom above the lowest.", "Its gap is called direct or indirect in the zone of the magnetic cell, which is twice as large as the crystal's primitive cell and folds its bands.", "Its band edges weren't searched for again with spin–orbit coupling, so its gap with that may be too wide. Its two gaps alone don't show whether spin–orbit coupling has inverted the bands.", "Beside the open 4f shell of trivalent Ce, Eu or Yb, the gap in r²SCAN+rVV10 usually opens at the 4f levels, and was 4 to 8 times too narrow in our tests on five oxides.", "With spin–orbit coupling a gap in r²SCAN+rVV10 is usually too narrow, unless the bands are inverted, so it needn't be nearer the real one than the gap without.", "r²SCAN+rVV10 can choose the wrong magnetic order, or give one to a crystal that really has none.", "The moment on Ce is the spin alone, without the orbital moment, which opposes the spin and is usually larger."], "caution": "Some of these results are doubtful; see the notes after them.", "values": {"formation_energy_eV_per_atom": -0.941, "energy_above_hull_meV_per_atom": 5, "cohesive_energy_eV_per_atom": 3.99, "band_gap_eV": 0.62, "gap_is_direct": true, "least_direct_gap_eV": 0.62, "density_g_per_cm3": 6.19, "volume_Å3_per_atom": 25.73, "magnetic_order": "antiferromagnetic", "kind_of_order_is_decided_in_this_method": false, "net_moment_μB_per_formula_unit": 0.0, "formation_energy_with_spin_orbit_eV_per_atom": -0.844, "band_gap_with_spin_orbit_eV": 0.06, "dimensions_of_bonding": 3, "is_polar": false, "nearest_neighbours_Å": {"Bi–S": 2.65, "Ce–S": 2.9}, "neighbours": {"Ce": "8 S at 2.90 to 3.02 Å", "Bi1 and Bi2": "6 S at 2.65 to 3.05 Å", "Bi3": "7 S at 2.66 to 3.30 Å", "S1": "3 Ce (2 at 2.90 and 1 at 2.97 Å) and 2 Bi at 2.97 Å", "S2": "4 Bi (2 at 2.69, 1 at 2.94 and 1 at 3.01 Å)", "S3": "4 Bi (1 at 2.69, 2 at 2.75 and 1 at 3.30 Å)", "S4": "3 Bi (1 at 2.66 and 2 at 3.00 Å) and 2 Ce at 3.02 Å", "S5": "3 Bi (2 at 2.65 and 1 at 3.04 Å, the nearest two 98° apart) and 1 Ce at 3.01 Å", "S6": "3 Bi (1 at 2.67 and 2 at 3.05 Å) and 2 Ce at 3.01 Å"}, "lowest_mixture_of_other_formulas": [{"formula": "Bi2S3", "space_group": "Pnma", "share_of_atoms": 0.722, "formation_energy_eV_per_atom": -0.454, "structure_is_from": "the Materials Project"}, {"formula": "Ce3S5", "space_group": "Pnma", "share_of_atoms": 0.267, "formation_energy_eV_per_atom": -2.321, "structure_is_by_analogy": true}, {"formula": "Bi", "share_of_atoms": 0.011}], "energy_above_that_mixture_meV_per_atom": 5}, "structure": {"cell": {"a": 11.494, "b": 4.008, "c": 11.638, "beta": 106.33}, "sites": [["Ce", "2e", 0.0403, 0.25, 0.1888], ["Bi", "2e", 0.1544, 0.25, 0.5922], ["Bi", "2e", 0.4335, 0.25, 0.3346], ["Bi", "2e", 0.6893, 0.25, 0.9826], ["S", "2e", 0.1114, 0.25, 0.9621], ["S", "2e", 0.4081, 0.25, 0.5847], ["S", "2e", 0.4716, 0.25, 0.1171], ["S", "2e", 0.7568, 0.25, 0.7823], ["S", "2e", 0.8041, 0.25, 0.2524], ["S", "2e", 0.9282, 0.25, 0.6117]], "relaxed_in": "r²SCAN+rVV10", "before_relaxation": {"source": "a calculated one from the Alexandria database", "space_group": "P2_1/m", "cell": {"a": 11.669, "b": 4.041, "c": 11.682, "beta": 106.27}, "sites": [["Ce", "2e", 0.0398, 0.25, 0.187], ["Bi", "2e", 0.1541, 0.25, 0.5923], ["Bi", "2e", 0.4316, 0.25, 0.3357], ["Bi", "2e", 0.6932, 0.25, 0.9811], ["S", "2e", 0.107, 0.25, 0.9609], ["S", "2e", 0.4107, 0.25, 0.5863], ["S", "2e", 0.4655, 0.25, 0.1144], ["S", "2e", 0.7614, 0.25, 0.7808], ["S", "2e", 0.8073, 0.25, 0.2511], ["S", "2e", 0.9312, 0.25, 0.6132]]}}, "notes_on_the_results": {"notes": ["Through its 8 S, Ce shares faces with 2 Ce and 1 Bi, edges with 2 Ce and 6 Bi, and corners with 6 Bi. Through its 6 S, Bi1 shares edges with 3 Ce and 4 Bi, and corners with 2 Ce and 5 Bi (Bi–S–Bi 113 to 130°). Through its 6 S, Bi2 shares edges with 1 Ce and 6 Bi, and corners with 2 Ce and 4 Bi (Bi–S–Bi 113 to 142°). Through its 7 S, Bi3 shares a face with 1 Ce, edges with 2 Ce and 6 Bi, and corners with 2 Ce and 3 Bi.", "The relaxed crystal is itself among the listed phases, one from Alexandria.", "The magnetic order is undecided, since the states that were compared may fill their orbitals differently.", "In its magnetic order, a distortion strains the crystal by up to 0.2% and shifts atoms by up to 0.01 Å, which is averaged out in the structure that is given."]}, "run_times": {"relaxation_and_ground_state": ["The learned potential PET-MAD, first guess at the structure, which DFT may not use (20 atoms): 12 s on 4 vCPUs (Intel Xeon).", "r²SCAN+rVV10 single point, 13 runs (spin-polarised): from 1.7 min (20 atoms, 32 k-points, light settings) to 4.8 min (40 atoms, 16 k-points, light settings) on 4 vCPUs, summing to 39 min.", "r²SCAN+rVV10 relaxation, 2 runs (20 atoms, 80 k-points, spin-polarised): 2.0 min (2 steps) and 15 min (12 steps) on 16 vCPUs.", "r²SCAN+rVV10 single point, 2 runs (light settings): 16 s (20 atoms, 30 k-points) and 4.1 min (40 atoms, 16 k-points, spin-polarised) on 4 vCPUs.", "r²SCAN+rVV10 relaxation, 2 runs (40 atoms, spin-polarised): 82 s (24 k-points, 7 steps) and 86 s (48 k-points, 2 steps) on 16 vCPUs (AMD EPYC).", "r²SCAN+rVV10 single point with band energies, 3 runs (40 atoms, spin-polarised): from 55 s (12 k-points, bands at 12 k-points) to 3.0 min (48 k-points, bands at 38 k-points) on 16 vCPUs, summing to 6.6 min.", "r²SCAN+rVV10+SOC single point with band energies (40 atoms, 12 k-points, bands at 12 k-points): 3.6 min on 16 vCPUs (AMD EPYC).", "Together these used 11 vCPU-hours."]}}